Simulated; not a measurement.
{"property": "binding of a point defect to a dislocation", "host": "InP", "host_structure": "zinc-blende", "dislocation": "Lomer edge dislocation", "burgers_vector": "1/2⟨110⟩, 4.18 Å long", "line": "⟨110⟩", "glide_plane": "{001}", "core": "In core", "form": "5/7 ring (rings as seen along the line)", "defect": "Fe in place of In", "series": ["Substitutes for In, and its vacancy, at the Lomer edge dislocation (In core) in InP, by defect", "Fe in place of In at the dislocations of InP, by dislocation"], "definition": "The defect's energy in the perfect crystal less that at its best place found at the core, each over the same cell without it, so that a positive value means attraction. The defect is defined by the atoms added and removed, and may take any shape. The main value has the Fermi level at the middle of each method's own gap, and on each side the charge that HSE06 makes stable there, among those found. The cores' own bands keep their filling.", "cell": "A periodic cell of 560 atoms, 16.7 Å long along the line, has two straight dislocations of opposite sign. Each lies 21 Å from the nearest other, and the cell was strained to cancel its mean stress, except along the line. The two cores are chemically unlike, and can carry opposite charges, which shifts each one's electrostatic potential. One dislocation takes the defect.", "method": "Plane-wave PAW DFT in our DFT code, at 0 K, with no vibrations or spin–orbit coupling. Every run has a cutoff of 330 eV (the middle of its fade, and below the program's default for many elements) and Gaussian smearing of 0.01 eV. r²SCAN relaxed the structures, at its own lattice. The values in HSE06 and a dielectric-dependent r²SCAN hybrid (10.3% exact exchange, which is 1/ε∞ in r²SCAN) are single points on those. Each supercell's energy follows our DFT code's search for lower electronic states, magnetic ones included. The reference is a perfect supercell of 576 atoms with the same length along the line. Forces are under 0.02 eV/Å, at the k-point (¼, ¼, ¼). Charged cells have Kumagai and Oba's correction, with r²SCAN's static permittivity (a mean of 12.7), and the two cells are aligned by the potential at the atoms farthest from the cores. A charge counts only where our own test finds its carriers bound to the defect, and not spread through the cell or along a core. A carrier that only a hybrid's own relaxation would trap is missed.", "search": "At the core the learned potential PET-OMat made 54 relaxations, from unlike sites and from random leaps. At each charge of the main search another learned potential relaxed 33 starts. DFT relaxed 17 structures: the lowest of those and some sites picked for their strain or bonding, and at other charges its own lowest and some with a bond opened. The perfect crystal was searched likewise, with 3 in DFT.", "known_errors": "This kind of calculation missed its small check against measurements. In Si, r²SCAN binds neutral O 44% and neutral B 90% more strongly than measured, and neutral Au 53% more weakly, though measurements average over sites. A weaker check of sites, mostly against images of nitride alloys, passed with 9 of 10: in eight cases in GaN, AlN and diamond (four from one experiment) r²SCAN puts the solute on the observed side of the core, as its size alone would, and in GaN it picks the dislocation that gathers more Al, but not the one that gathers more Mg. Binding energies in other hosts, and the charge levels, are unchecked. In 15 repeats, a cell with 1.8 times the atoms changed r²SCAN's binding by 0.025 eV (3%) on average, and by up to 0.08 eV (20%) for a charged dopant in GaAs. In 5, a longer line changed it by 0.016 eV (1%) on average. In 29 random cases, two searches from different seeds, one twice as wide and neither with exchanges of atoms, gave main values within 0.05 eV in 25. For a vacancy and an interstitial in SiC they differed by 0.6 and 0.7 eV (19 and 66%). In 6 cases the energy at some charge differed by over 0.1 eV, so the other charges and the levels are less sure. On 67 bindings in 14 semiconductors, r²SCAN in VASP differed by 0.024 eV (2%) on average, and at most by 0.18 eV (43%), for Cu in InP. That leaves out five in which VASP ended in another spin state, and those in which it gave no value. In 58 tests of r²SCAN, PBEsol and RPBE on small cells, these settings gave forces within 0.5% of those at 600 eV with the default cores.", "doubts": ["Some of these results are doubtful; see the notes after them."], "charge": {"at_the_core": 0, "in_the_perfect_crystal": -1}, "binding_energy_eV": {"r²SCAN": 0.64, "HSE06": 0.37, "dielectric-dependent r²SCAN hybrid": 0.52}, "by_charge": {"+2": {"r²SCAN at the core": "4 P at 2.20–2.27 Å, 3.0 μB, but not stable while the clean core is neutral, so the core itself may hold these carriers", "r²SCAN in the perfect crystal": "not calculated"}, "+1": {"r²SCAN at the core": "4 P at 2.23–2.29 Å, 4.0 μB", "r²SCAN in the perfect crystal": "leaves holes in a band"}, "0": {"r²SCAN at the core": "4 P at 2.29–2.32 Å, 5.0 μB", "r²SCAN in the perfect crystal": "4 P at 2.37–2.38 Å, 5.0 μB", "binding_eV": {"r²SCAN": 0.45, "HSE06": 0.43}}, "−1": {"r²SCAN at the core": "4 P at 2.33–2.51 Å, 4.0 μB, and metastable, as freeing carriers to a band gains 0.11 eV", "r²SCAN in the perfect crystal": "4 P at 2.38–2.39 Å, 4.0 μB"}}, "charge_levels": {"about": "Transitions between the charges that count, in eV above the perfect crystal's valence edge, so with no shallow, hydrogen-like ones. HSE06 has only the charges that r²SCAN makes stable, or nearly so, in or near its gap, at the core or in the crystal. The core's are given only within the window in which the clean core stays neutral, as judged by the clean array's bands and by opening a bond to trap two carriers.", "r²SCAN": {"crystal's_gap": 1.03, "in_the_perfect_crystal": {"0/−1": 0.71}, "window": [0.37, 0.61], "at_the_core": {"+1/0": 0.51}, "binding_eV_with_the_Fermi_level_at_the_window's_ends": [0.45]}, "HSE06": {"crystal's_gap": 1.36, "in_the_perfect_crystal": {"0/−1": 0.62}, "window": [0.91], "at_the_core": "none found", "binding_eV_with_the_Fermi_level_at_the_window's_ends": [0.43, 0.13]}}, "by_place": {"about": "r²SCAN's binding at each unlike place that it relaxed, with the charge 0 there and in the perfect crystal. It leaves out 1 where the defect didn't hold that charge or the other dislocation changed, which may be lower. ", "columns": ["x from the core's middle (Å)", "y", "the clean site's volume (% over the crystal's)", "nearest atoms", "binding (eV)"], "rows": [[0.0, -5.0, -9.2, "4 P at 2.29–2.32 Å", 0.45], [5.3, -1.6, 0.0, "4 P at 2.35–2.48 Å", 0.08], [10.4, 7.4, -0.2, "4 P at 2.34–2.39 Å", 0.04, "between the dislocations"], [-9.5, -1.6, 0.7, "4 P at 2.34–2.47 Å", 0.03], [-1.6, -2.2, 5.7, "3 P + 1 In at 2.30–2.73 Å", 0.01], [0.0, 4.0, 9.9, "4 P at 2.46–2.49 Å", -0.48]]}, "structures_in_r²SCAN": {"about": "Of the main states. Atoms are given in Å from the guest, with z along the line, and at the core y normal to {001}. The crystal's nearest neighbours are 2.56 Å apart. A Löwdin charge depends on its basis, and suits only a comparison of the two places.", "clean_core": {"period_ang": 4.18, "in_8.35_ang_of_line": {"rings_of_3_4_5_or_7_atoms": {"5": 4, "7": 4}, "atoms_without_their_four_usual_neighbours": {"In bonded to 1 In and 3 P": 4}}, "shortest_and_longest_bonds_ang": {"In–P": [2.47, 2.79], "In–In": [2.74, 2.74]}, "least_and_greatest_bond_angle_deg": [99, 133]}, "at_the_core": {"ang_from_the_core's_middle": 5.0, "side": "the extra half-plane's (compressed)", "clean_site's_Voronoi_volume_percent_over_the_crystal's": -9.2, "clean_site's_neighbours": {"P": 4}, "nearest_atoms": "4 P at 2.29–2.32 Å", "ang_off_its_site": 0.05, "host_atoms_that_moved_over_0.3_bonds": 0, "Lowdin_charge_e": 1.11, "moment_added_to_the_cell_muB": 5.0, "guest's_Hirshfeld_moment_muB": 3.56, "atoms": ["Fe 0.00 0.00 0.00", "P 1.77 1.46 0.00", "P -1.77 1.46 -0.01", "P 0.00 -1.25 1.96", "P 0.00 -1.25 -1.96", "In -1.37 2.92 2.07", "In 1.37 2.92 -2.07", "In 1.36 2.93 2.07", "In -1.37 2.92 -2.08", "In 3.89 0.17 0.00", "In -3.89 0.16 0.00", "In 2.03 -2.70 2.07", "In 2.03 -2.70 -2.07", "In -2.03 -2.70 2.07", "In -2.03 -2.70 -2.07", "In 0.00 0.04 4.14", "In 0.00 0.04 -4.14"]}, "in_the_perfect_crystal": {"nearest_atoms": "4 P at 2.38–2.39 Å", "ang_off_its_site": 0.0, "host_atoms_that_moved_over_0.3_bonds": 0, "Lowdin_charge_e": 0.98, "moment_added_to_the_cell_muB": 4.0, "guest's_Hirshfeld_moment_muB": 3.34, "charge_correction_eV": 0.05, "atoms": ["Fe 0.00 0.00 0.00", "P -2.25 -0.79 0.00", "P -0.01 2.38 0.00", "P 1.13 -0.80 -1.94", "P 1.13 -0.80 1.94", "In -2.38 -3.33 0.00", "In 2.35 3.36 0.00", "In 0.02 -0.02 -4.11", "In 0.02 -0.02 4.11", "In -3.57 -0.02 2.03", "In -1.18 3.37 2.04", "In -3.57 -0.02 -2.04", "In -1.17 3.37 -2.04", "In 3.55 -0.02 -2.08", "In 1.20 -3.34 -2.08", "In 1.20 -3.34 2.08", "In 3.55 -0.02 2.08"]}}, "notes_on_the_results": {"doubts": ["So whatever happens over about 5 Å from a core may owe more to the cell than to a lone dislocation."]}, "run_times": ["r²SCAN relaxation of the host alone in the dipole's cell, with a search for lower electronic states, in our DFT code (560 atoms): 52 s on one H200.", "a search of a defect's sites and shapes, with the learned potential PET-OMat, 2 runs (560 to 576 atoms): 147 to 162 s each on 16 vCPUs (AMD EPYC).", "r²SCAN relaxation of the defect in the dipole's cell, with a search for lower electronic states, in our DFT code, 17 runs (560 atoms): 94 to 314 s each on one H100.", "relaxations with a learned potential, and not DFT, 7 runs (560 to 576 atoms): 3 to 7 s each on one shared H100.", "r²SCAN relaxation of the host after the guest has left, in the dipole's cell, with a search for lower electronic states, in our DFT code (560 atoms): 51 s on one H100.", "HSE06 single point of the defect in the dipole's cell, with a search for lower electronic states, in our DFT code, 4 runs (560 atoms): 325 to 1,182 s each on one H100.", "HSE06 single point of the host alone in the dipole's cell, with a search for lower electronic states, in our DFT code (560 atoms): 99 s on one H200.", "r²SCAN relaxation of carriers that the clean core traps, in the dipole's cell, with a search for lower electronic states, in our DFT code (560 atoms): 52 s on one H200.", "HSE06 single point of carriers that the clean core traps, in the dipole's cell, with a search for lower electronic states, in our DFT code (560 atoms): 107 s on one H100.", "r²SCAN relaxation of carriers that the clean core traps, in the dipole's cell, with a search for lower electronic states, in our DFT code (560 atoms): 63 s on one H100.", "dielectric-dependent r²SCAN hybrid single point of the defect in the dipole's cell, with a search for lower electronic states, in our DFT code (560 atoms): 500 s on one H100.", "dielectric-dependent r²SCAN hybrid single point of the host alone in the dipole's cell, with a search for lower electronic states, in our DFT code (560 atoms): 132 s on one H200.", "r²SCAN relaxation of the host alone in the perfect supercell, with a search for lower electronic states, in our DFT code (576 atoms): 46 s on one H100.", "r²SCAN relaxation of the defect in the perfect supercell, with a search for lower electronic states, in our DFT code, 3 runs (576 atoms): 129 to 169 s each on one H100.", "HSE06 single point of the defect in the perfect supercell, with a search for lower electronic states, in our DFT code, 2 runs (576 atoms): 873 to 941 s each on one H100.", "HSE06 single point of the host alone in the perfect supercell, with a search for lower electronic states, in our DFT code (576 atoms): 111 s on one H200.", "dielectric-dependent r²SCAN hybrid single point of the defect in the perfect supercell, with a search for lower electronic states, in our DFT code (576 atoms): 758 s on one H100.", "dielectric-dependent r²SCAN hybrid single point of the host alone in the perfect supercell, with a search for lower electronic states, in our DFT code (576 atoms): 148 s on one H200."]}